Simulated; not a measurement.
{"formula": "NaAlOSe", "space_group": "Pmc2_1", "property": "effective masses", "method": {"name": "r²SCAN without spin–orbit coupling or phonons, as the bare bands' conductivity masses, averaged over each edge's carriers at 300 K", "program": "The DFT code and BoltzTraP2 26.3.1", "known_error": "In our tests against HSE06 with spin–orbit coupling, r²SCAN's mean masses were 8% off for the electrons of 12 semiconductors and 13% off for the holes of nine, which were mostly too light."}, "notes": ["A carrier's mass is the harmonic mean over directions.", "The distance to the next band is the least at one k-point, among the states within 0.1 eV of the edge.", "Coordinates of k are in the reciprocal axes of the conventional cell.", "The remaining notes are on the crystal's structure and ground state.", "The gap in r²SCAN is typically 20 to 30% too narrow, by our tests."], "structure": {"cell": {"a": 3.805, "b": 7.295, "c": 5.617}, "sites": [["Na", "2a", 0, 0.218, 0], ["Al", "2b", 0.5, 0.3908, 0.4071], ["O", "2b", 0.5, 0.4183, 0.0954], ["Se", "2a", 0, 0.201, 0.5034]], "relaxed_in": "r²SCAN", "starting_structure": "a calculated one from the Open Quantum Materials Database"}, "values": {"electron_mass_mₑ": 0.31, "electron_masses_by_direction_mₑ": {"along a": 0.27, "along b": 0.32, "along c": 0.35}, "electron_density_of_states_mass_mₑ": 0.3, "effective_density_of_conduction_states_at_300_K_per_cm3": 4.2e+18, "conduction_bottom_at": "Γ", "distance_to_the_next_conduction_band_eV": 1.37, "hole_mass_mₑ": 1.7, "hole_masses_by_direction_mₑ": {"along a": 1.3, "along c": 2.1, "along b": 2.1}, "hole_density_of_states_mass_mₑ": 3.3, "effective_density_of_valence_states_at_300_K_per_cm3": 1.5e+20, "valence_top_at": "near k = (0.5, 0, 0.4)", "distance_to_the_next_valence_band_eV": 0.0}, "ground_state": {"method": "r²SCAN", "program": "dft", "energy_above_hull_meV_per_atom": 102, "magnetic_order": "none"}, "run_times": {"this_property": ["r²SCAN single point with band energies, 3 runs (8 atoms, 60 k-points): from 8 s (bands at 1 k-point) to 15 s (bands at 69 k-points) on 4 vCPUs (Intel Xeon), summing to 35 s.", "r²SCAN single point with band energies, 4 runs (8 atoms, 60 k-points): from 7 s (bands at 250 k-points) to 12 s (bands at 251 k-points) on 16 vCPUs, summing to 37 s.", "BoltzTraP2, band interpolation and Boltzmann transport (8 atoms, 4 bands, 650 irreducible k-points): 26 s on 4 vCPUs (AMD EPYC).", "Together these used 14 vCPU-minutes."]}}